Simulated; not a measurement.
{"formula": "ZnAlSbTe", "space_group": "R3m", "property": "point defect", "of": {"defect": "Al on Zn's site"}, "method": {"name": "r²SCAN+rVV10 supercell at one k-point, searched from several starting structures in PBEsol, corrected for its size, and set against HSE06's band edges", "program": "VASP 6.6.1, with our DFT code for the band edges and the permittivity, and pydefect 0.10.1 for the correction", "known_error": "This sort of defect wasn't checked systematically, but donors' levels deeper than 0.1 eV were 0.4 eV from measured ones on average, and anion vacancies' 0.6 eV; formation energies were 0.5 eV off for Schottky and Frenkel pairs, nearly all in halides, and a like calculation of neutral oxygen vacancies was 0.8 eV off."}, "notes": ["Charges from +1 to −1 were calculated, in a supercell of 48 atoms whose images lie 11.5 Å apart. There, at one mean-value k-point, away from Γ, VASP relaxed twelve defect structures with PBEsol, and then, with r²SCAN+rVV10, the best at each charge that the defect held. A relaxation stops, often at its first step in the second functional, once it is predicted to gain under 4 meV more in the first or 8 meV in the second, and that gain is counted. One that runs out of steps may have up to 50 meV left. The size correction (after Kumagai and Oba) uses a static permittivity of 11.0 to 11.2 by axis.", "The remaining notes are on the crystal's structure and ground state.", "The gap in r²SCAN+rVV10 is typically 20 to 30% too narrow, by our tests.", "With spin–orbit coupling a gap in r²SCAN+rVV10 is usually too narrow, so it needn't be nearer the real one than the gap without."], "caution": "Some of these results are doubtful; see the notes after them.", "values": {"host_band_gap_eV": 2.05, "stable_charges": [1, -1], "transition_levels": [{"charges": "+1/-1", "above_valence_band_eV": 1.77, "below_conduction_band_eV": 0.28}], "formation_energy_with_fermi_level_at_valence_band_top_eV": {"+1": -0.53, "-1": 3.01}, "formation_energy_with_fermi_level_in_mid_gap_eV": 0.49, "growth_for_these_energies": {"favours_the_defect": "most", "chemical_potentials_from_elements_at_0_K_eV": {"Al": 0.0, "Zn": -0.14}, "in_equilibrium_with": ["the phases into which the crystal would decompose, in its place", "elemental Al", "solid ZnTe from the Materials Project", "solid ZnAl₂Te₄ from the Materials Project"]}, "opposite_growth": {"chemical_potentials_from_elements_at_0_K_eV": {"Al": -0.36, "Zn": 0.0}, "in_equilibrium_with": ["the phases into which the crystal would decompose, in its place", "solid AlSb from the Materials Project", "solid ZnSb from the Materials Project"], "adds_to_formation_energy_eV": 0.5}}, "structure": {"cell": {"a": 4.33, "c": 21.197}, "sites": [["Zn", "3a", 0, 0, 0], ["Al", "3a", 0, 0, 0.4969], ["Sb", "3a", 0, 0, 0.1229], ["Te", "3a", 0, 0, 0.6225]], "relaxed_in": "r²SCAN+rVV10", "starting_structure": "a calculated one from the Alexandria database"}, "ground_state": {"method": "r²SCAN+rVV10", "program": "our DFT code", "energy_above_hull_meV_per_atom": 9, "magnetic_order": "none"}, "notes_on_the_results": {"notes": ["Aligned by the mean electrostatic potential, HSE06's valence-band top lies 0.22 eV below r²SCAN+rVV10's, and its conduction-band bottom 0.21 eV above r²SCAN+rVV10's, whose gap is 1.62 eV with the supercell's settings. These values leave out spin–orbit coupling, which narrows the ground state's gap by 0.22 eV. Unless it is said below, a deep level stays put while those edges move, so its depth changes by that edge's shift.", "The level (+1/−1) takes more than one electron at once (negative U), and there the charge 0 lies 0.26 eV higher by a hydrogen-like estimate.", "At a charge of +1, it has 1 Sb at 2.66 Å and 3 Te at 2.68 Å, where Zn had 1 Sb at 2.60 Å and 3 Te at 2.67 Å. At a charge of −1, it has 1 Sb at 2.77 Å, 2 Te at 2.82 Å, 2 Zn at 2.90 to 3.00 Å and 1 Al at 2.94 Å, where Zn had 1 Sb at 2.60 Å and 3 Te at 2.67 Å (of which 1 Te is now 4.42 Å away), and lies 2.0 Å off the site.", "These energies put the crystal 9 meV per atom above its competing phases of other formulas, which is within the functional's error, so it is taken as level with them, which narrows the chemical potentials' range or fixes them.", "With the Fermi level less than 0.53 eV above the valence-band top its energy is below zero, so it would form until it had pushed the Fermi level back.", "At a charge of −1 it has moved so far that it is really an interstitial beside a vacancy. Only the nearest neighbours are listed, so longer bonds may be left out."]}, "run_times": {"this_property": ["Our DFT code, r²SCAN single point, 2 runs (4 atoms): 4 s (108 k-points) and 7 s (392 k-points) on 4 vCPUs (Intel Xeon 6975P-C).", "Our DFT code, r²SCAN single point with band energies, 3 runs (4 atoms): from 6 s (196 k-points, bands at 4 k-points) to 7 s (108 k-points, bands at 9 k-points) on 4 vCPUs, summing to 20 s.", "Our DFT code, HSE06 single point (4 atoms, 108 k-points): 27 s on 16 vCPUs (AMD EPYC).", "Our DFT code, r²SCAN DFPT Γ-point phonons, permittivity and Born charges with their ground state (4 atoms, 196 k-points, further k-points of its own for the field's response): 30 s on 16 vCPUs (AMD EPYC).", "pydefect, finite-size charge corrections, 11 runs: 1 to 3 s each on 4 vCPUs (AMD EPYC), summing to 22 s.", "Its runs, timed or not, include those on the perfect crystal, and any on an element, but not those behind its hull of competing phases."]}}